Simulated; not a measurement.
{"material": "amorphous Ge₂₃Se₅₈Te₁₉", "family": "infrared chalcogenide glasses", "design": {"base": "Se", "second": "Ge", "second_percent": 23, "third": "Te", "third_percent": 19, "fourth": null, "fourth_percent": 0}, "nominal_atomic_percent": {"Ge": 23.0, "Se": 58.0, "Te": 19.0}, "method": "One cell of this glass, which learned potentials quenched from the melt and DFT then relaxed. One cell's values scatter about the glass's. The melts were cooled under a load, which was chosen to bring six trial glasses near their measured densities. So fast a quench leaves more disorder than a real glass has, and the composition may really crystallise or unmix. VASP then calculated the cells in r²SCAN+rVV10 at one k-point, without spin. A cell counts as relaxed if no force is over 0.15 eV/Å. A learned potential proposes how the ions follow a strain or a field, and directions in which it slides are pinned. That can leave one cell's modulus a fifth too high. The moduli are Voigt's averages, an upper bound. Neighbours are counted within 0.4 Å of the sum of their covalent radii but not across four-membered rings, and their means are over the atoms. The mean bond length averages each kind of bond's median. The formation energy is from the elements' crystals and molecules, whose runs had their own cutoff and k-meshes, with no correction. The electrons' responses are plain r²SCAN's. The spectrum is of independent electrons on a finer mesh, with the empty bands raised by HSE06's shift. Tauc's line is fitted where α is 100,000 to 400,000 per cm. The index is at 1550 nm, from that spectrum alone. The index leaves out the defects' absorption, below the Tauc gap or under 0.25 eV in r²SCAN. A nearly gapless cell's index can be a fifth from the others'.", "check_against_measurements": {"summary": "Against measurements on chalcogenide films and glasses, this method's mean error, and its root-mean-square error in a change, were: density 3% low and 4% (32 cases, and 1 with no value); Young's modulus 14% low and 20% (32 cases); index 7% high and 11% (18 cases); dielectric constant κ 4% high and 24% (8 cases, and 2 with no value); Tauc gap 22% low and 29% (27 cases). Over amorphous materials of all sorts, they were 1% high and 2% for 50 bond lengths, and 1% high and 13% for 53 coordination numbers. Between like materials the Tauc gap did no better than predicting no change. There were too few cases to judge dielectric constant κ. No formation energy or thermal conductivity was compared.", "properties": {"density": {"bar": "met", "least_change_taken_as_resolved": "10%"}, "Young's modulus": {"bar": "missed, with an error in a change of 20%, against a bar of 13% and 44% for predicting no change", "least_change_taken_as_resolved": "22%"}, "refractive index": {"bar": "missed, with an error in a change of 11%, against a bar of 3.5% and 22% for predicting no change", "least_change_taken_as_resolved": "13%"}, "mean bond length": {"bar": "missed, with an error in a change of 2.7% among films, against a bar of 2% and 22% for predicting no change", "least_change_taken_as_resolved": "4%"}, "mean coordination number": {"bar": "missed, with an error in a change of 13% (15% among films), against a bar of 10% and 69% for predicting no change", "least_change_taken_as_resolved": "17%"}}, "failed": {"Tauc gap, between like materials": "an error in a change of 29%, against a bar of 9% and 24% for predicting no change"}}, "atoms_in_the_cell": {"Ge": 23, "Se": 58, "Te": 19}, "density_g_per_cm3": 4.403, "youngs_modulus_gpa": 14.181, "mean_coordination": 2.46, "mean_bond_length_angstrom": 2.441, "formation_energy_ev_per_atom": -0.108, "bulk_modulus_gpa": 11.253, "shear_modulus_gpa": 5.497, "failures": [], "structure_from_the_learned_potential": {"cubic_cell_side_angstrom": 14.818, "positions_angstrom": {"Ge": [[8.784, 4.362, 9.407], [11.901, 11.88, 5.756], [5.987, 13.713, 0.447], [4.486, 14.381, 9.688], [11.32, 1.959, 13.444], [2.982, 4.731, 4.385], [3.091, 14.673, 2.742], [0.196, 12.707, 4.183], [14.631, 2.902, 5.377], [5.157, 2.224, 0.916], [1.856, 2.999, 13.861], [11.807, 4.808, 3.863], [10.461, 7.61, 9.484], [2.396, 7.409, 2.088], [7.188, 11.869, 9.84], [4.7, 7.207, 4.587], [8.623, 1.381, 0.816], [4.941, 11.204, 8.06], [8.402, 2.357, 7.251], [1.396, 5.099, 11.084], [6.323, 10.302, 0.449], [8.107, 7.246, 11.26], [0.552, 6.489, 13.981]], "Se": [[2.075, 2.856, 11.485], [2.274, 13.727, 4.774], [10.314, 13.556, 10.89], [2.108, 9.6, 8.777], [3.245, 8.907, 3.707], [9.043, 1.252, 13.287], [5.064, 5.229, 3.272], [10.397, 2.343, 5.931], [11.497, 4.333, 13.199], [5.237, 10.585, 10.328], [2.508, 6.45, 12.675], [5.359, 0.715, 13.928], [9.637, 3.862, 4.292], [11.647, 12.462, 3.467], [3.707, 13.205, 7.809], [12.641, 6.286, 5.514], [10.878, 5.357, 8.891], [10.728, 13.555, 6.967], [10.628, 1.812, 2.048], [4.043, 12.819, 1.57], [6.748, 14.154, 10.377], [3.808, 3.954, 0.052], [4.251, 7.218, 0.587], [4.859, 1.373, 3.139], [6.667, 12.087, 13.729], [13.4, 3.095, 3.356], [6.778, 10.864, 2.756], [0.39, 10.89, 2.664], [4.9, 1.705, 6.734], [6.666, 8.093, 5.575], [0.542, 8.195, 0.805], [1.245, 1.159, 1.92], [13.806, 5.375, 11.094], [10.358, 7.778, 11.86], [9.187, 2.035, 9.48], [8.166, 8.078, 9.029], [13.271, 14.175, 3.438], [7.389, 4.478, 7.481], [13.287, 12.611, 14.339], [6.469, 8.23, 12.587], [1.306, 0.762, 14.431], [14.808, 4.255, 14.627], [7.24, 3.279, 1.29], [2.398, 5.61, 9.035], [13.733, 7.346, 12.513], [3.659, 9.651, 6.871], [14.248, 11.814, 6.271], [7.843, 14.212, 1.851], [3.503, 6.05, 6.265], [1.275, 5.554, 3.006], [2.174, 2.582, 5.012], [3.019, 14.075, 11.588], [4.416, 1.888, 9.027], [7.689, 4.928, 11.406], [7.192, 11.537, 7.457], [6.962, 0.641, 6.482], [12.2, 0.881, 0.54], [14.184, 0.824, 6.456]], "Te": [[0.919, 13.133, 10.507], [13.012, 10.777, 12.52], [9.876, 5.242, 0.087], [13.127, 0.984, 11.868], [10.863, 9.508, 6.056], [13.054, 2.735, 9.697], [8.459, 7.208, 4.013], [0.803, 7.525, 8.377], [11.555, 6.5, 1.874], [0.524, 1.659, 8.6], [7.981, 8.424, 14.718], [0.757, 10.592, 11.624], [0.751, 12.214, 0.527], [12.121, 13.585, 9.104], [13.981, 4.76, 7.076], [12.26, 9.168, 8.446], [9.032, 9.696, 2.783], [9.41, 11.186, 10.993], [3.912, 9.614, 14.626]]}}, "structure_relaxed_by_dft": {"cubic_cell_side_angstrom": 14.845, "positions_angstrom": {"Ge": [[8.816, 4.355, 9.438], [11.902, 11.989, 5.82], [5.968, 13.773, 0.342], [4.427, 14.284, 9.761], [11.425, 2.09, 13.46], [2.965, 4.748, 4.359], [3.094, 14.686, 2.738], [0.174, 12.74, 4.188], [14.692, 2.93, 5.376], [5.173, 2.23, 0.937], [1.855, 2.969, 13.926], [11.84, 4.85, 3.914], [10.591, 7.584, 9.492], [2.429, 7.409, 2.013], [7.195, 11.806, 9.74], [4.627, 7.252, 4.604], [8.656, 1.409, 0.76], [4.858, 11.142, 8.038], [8.493, 2.315, 7.279], [1.449, 5.057, 11.116], [6.355, 10.34, 0.431], [8.236, 7.316, 11.31], [0.561, 6.48, 13.984]], "Se": [[2.094, 2.798, 11.548], [2.306, 13.68, 4.756], [10.308, 13.509, 10.965], [1.935, 9.695, 8.778], [3.267, 8.964, 3.585], [9.148, 1.356, 13.279], [5.121, 5.218, 3.383], [10.451, 2.277, 5.885], [11.532, 4.463, 13.215], [5.279, 10.461, 10.274], [2.561, 6.37, 12.746], [5.367, 0.8, 13.903], [9.677, 3.932, 4.371], [11.634, 12.569, 3.52], [3.561, 13.131, 7.914], [12.754, 6.332, 5.525], [10.929, 5.313, 8.897], [10.777, 13.725, 7.003], [10.641, 1.813, 2.037], [3.983, 12.904, 1.423], [6.725, 14.071, 10.354], [3.757, 3.948, 0.174], [4.315, 7.196, 0.551], [4.92, 1.303, 3.139], [6.536, 12.107, 13.65], [13.432, 3.144, 3.373], [6.732, 10.914, 2.76], [0.319, 10.931, 2.635], [4.968, 1.6, 6.828], [6.524, 8.191, 5.691], [0.577, 8.221, 0.744], [1.266, 1.2, 1.979], [13.891, 5.348, 11.057], [10.514, 7.717, 11.89], [9.212, 2.021, 9.549], [8.31, 8.145, 9.054], [13.291, 14.242, 3.47], [7.453, 4.435, 7.475], [13.249, 12.706, 14.32], [6.598, 8.262, 12.685], [1.242, 0.747, 14.529], [14.801, 4.251, 14.596], [7.263, 3.299, 1.285], [2.488, 5.637, 9.095], [13.872, 7.37, 12.427], [3.451, 9.708, 6.829], [14.257, 11.869, 6.299], [7.864, 14.228, 1.714], [3.274, 6.168, 6.21], [1.309, 5.529, 2.885], [2.205, 2.588, 5.011], [2.999, 14.012, 11.707], [4.425, 1.772, 9.119], [7.691, 5.007, 11.393], [7.084, 11.531, 7.345], [7.044, 0.577, 6.563], [12.302, 1.041, 0.551], [14.253, 0.847, 6.448]], "Te": [[0.846, 13.158, 10.659], [12.999, 10.694, 12.737], [9.861, 5.285, 0.09], [13.194, 0.994, 11.933], [10.863, 9.605, 6.116], [13.108, 2.672, 9.68], [8.376, 7.327, 4.209], [0.789, 7.496, 8.477], [11.513, 6.524, 1.91], [0.579, 1.663, 8.591], [8.136, 8.532, 14.813], [0.681, 10.555, 11.653], [0.675, 12.29, 0.53], [12.114, 13.688, 9.17], [14.006, 4.744, 7.1], [12.412, 9.067, 8.371], [8.982, 9.777, 2.904], [9.443, 11.126, 10.836], [3.989, 9.573, 14.556]]}}, "run_times": ["melt and quench on a learned NEP in LAMMPS, and an anneal on PET-MAD-S 1.6, 6 runs (100 atoms): 954 to 1,214 s each on 4 vCPUs (AMD EPYC).", "r²SCAN+rVV10 relaxation in VASP, 6 runs (100 atoms): 484 to 1,536 s each on 16 vCPUs (AMD EPYC).", "r²SCAN response to a field in VASP, 3 runs (100 atoms): 3,259 to 3,468 s each on 16 vCPUs (AMD EPYC).", "r²SCAN+rVV10 force constants in VASP, 3 runs (100 atoms): 762 to 890 s each on 16 vCPUs (AMD EPYC).", "r²SCAN+rVV10 elastic constants in VASP, 6 runs (100 atoms): 907 to 2,455 s each on 16 vCPUs (AMD EPYC, Intel Xeon).", "HSE06 levels in VASP, 4 runs (100 atoms): 182 to 514 s each on 16 vCPUs (AMD EPYC).", "r²SCAN optical spectrum in VASP, 4 runs (100 atoms): 595 to 842 s each on 16 vCPUs (AMD EPYC).", "r²SCAN response to a field in VASP, with no result: 13,614 s on 16 vCPUs (AMD EPYC)."]}